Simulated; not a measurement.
{"formula": "Ho4Zr3O12", "space_group": "P-1", "property": "effective masses", "method": {"name": "r²SCAN without spin–orbit coupling or phonons, as the bare bands' conductivity masses, averaged over each edge's carriers at 300 K", "program": "Our DFT code and BoltzTraP2 26.3.1"}, "notes": ["A carrier's mass is the harmonic mean over directions.", "The distance to the next band is the least at one k-point, among the states within 0.1 eV of the edge.", "Real 4f levels, which are left out, can lie within the gap, and then take the place of a band edge.", "Coordinates of k are in the reciprocal axes of the conventional cell.", "The remaining notes are on the crystal's structure and ground state.", "Ho is calculated as trivalent, with its 4f electrons held in the core, so their moment and levels are left out. Its PAW file is pslibrary's, regenerated with an added f projector that was set by agreement with VASP.", "The gap in r²SCAN is usually too narrow, but the 4f levels that are left out, above all Pr's and Tb's, can really lie inside a wide gap, and make the real one narrower still."], "caution": "Some of these results are doubtful; see the notes after them.", "structure": {"cell": {"a": 6.289, "b": 6.343, "c": 6.515, "alpha": 99.9, "beta": 98.61, "gamma": 99.57}, "sites": [["Ho", "2i", 0.3035, 0.1347, 0.6107], ["Ho", "2i", 0.3873, 0.6992, 0.8654], ["Zr", "1a", 0, 0, 0], ["Zr", "2i", 0.1517, 0.6034, 0.3292], ["O", "2i", 0.0259, 0.678, 0.8855], ["O", "2i", 0.0786, 0.915, 0.307], ["O", "2i", 0.1725, 0.4302, 0.5747], ["O", "2i", 0.3149, 0.0665, 0.9401], ["O", "2i", 0.4134, 0.8122, 0.5661], ["O", "2i", 0.4152, 0.583, 0.1791]], "relaxed_in": "r²SCAN", "starting_structure": "a calculated one from the Materials Project"}, "values": {"electron_mass_mₑ": 1.8, "electron_masses_by_direction_mₑ": {"at 12° from [011]": 1.2, "at 17° from [01−1]": 1.5, "at 17° from a": 6.1}, "electron_density_of_states_mass_mₑ": 2.1, "effective_density_of_conduction_states_at_300_K_per_cm3": 7.8e+19, "conduction_bottom_at": "zone-boundary point k = (0.5, 0, 0)", "distance_to_the_next_conduction_band_eV": 0.36, "hole_mass_mₑ": 3.3, "hole_masses_by_direction_mₑ": {"at 14° from a": 1.9, "at 13° from the normal to the ab plane": 4.2, "at 13° from b": 6.9}, "hole_density_of_states_mass_mₑ": 5.7, "effective_density_of_valence_states_at_300_K_per_cm3": 3.4e+20, "valence_top_at": "near k = (0.04, 0.36, −0.29)", "distance_to_the_next_valence_band_eV": 0.0}, "ground_state": {"method": "r²SCAN", "program": "our DFT code", "energy_above_hull_meV_per_atom": 0, "magnetic_order_without_4f_moments": "none"}, "notes_on_the_results": {"notes": ["The remaining notes are on the crystal's structure and ground state.", "Learned potentials relaxed some other structures of this formula and put them higher, and DFT didn't calculate them, so one may still be lower."], "on_the_method": {"known_error": "We have no test on bands as narrow as its holes', whose masses depend strongly on the functional, and whose real carriers often hop as small polarons."}}, "run_times": {"this_property": ["Our DFT code, r²SCAN single point with band energies, 5 runs (19 atoms, 48 k-points): from 10 s (bands at 122 k-points) to 45 s (bands at 320 k-points) on 16 vCPUs (Intel Xeon), summing to 2.1 min.", "Our DFT code, r²SCAN single point with band energies (19 atoms, 48 k-points, bands at 1 k-point): 21 s on 4 vCPUs (Intel Xeon).", "BoltzTraP2, band interpolation and Boltzmann transport (19 atoms, 8 bands, 653 irreducible k-points): 12 s on 4 vCPUs (AMD EPYC).", "Together these used 36 vCPU-minutes."]}}